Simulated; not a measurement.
{"formula": "HfV2O6", "space_group": "Cm", "property": "band gap and magnetic moments under pressure", "method": {"name": "r²SCAN+U (U = 1 eV on V), from cells of slightly less and more volume with the shape and atoms relaxed, at 0 K", "program": "dft", "known_error": "In our tests of r²SCAN on nine mostly stiff crystals without moments, the gap's dE/d ln V was on average 1.0 eV from the measured one and its dE/dP 7 meV per GPa, though a soft crystal's error per GPa can be many times that, and those tests say nothing of a magnet's slopes."}, "notes": ["The slopes leave out spin–orbit coupling, which can change them.", "The remaining notes are on the crystal's structure and ground state.", "r²SCAN+U can choose the wrong magnetic order, or give one to a crystal that really has none.", "A U can give moments to a compound with one d electron that really has none, as it does the metal SrVO₃, and VO₂, whose ions really pair."], "caution": "Some of these results are doubtful; see the notes after them.", "values": {"gap_slope_with_pressure_meV_per_GPa": null, "gap_slope_with_log_volume_eV": null, "least_direct_gap_slope_with_log_volume_eV": 0.13, "log_moment_slope_with_log_volume": 0.34, "hydrostatic_bulk_modulus_GPa": 168}, "structure": {"cell": {"a": 9.669, "b": 3.629, "c": 6.523, "beta": 118.2}, "sites": [["Hf", "2a", 0, 0, 0], ["V", "2a", 0.163, 0, 0.608], ["V", "2a", 0.7994, 0, 0.3558], ["O", "2a", 0.0107, 0, 0.6846], ["O", "2a", 0.2335, 0, 0.3482], ["O", "2a", 0.3464, 0, 0.8814], ["O", "2a", 0.6282, 0, 0.0634], ["O", "2a", 0.7077, 0, 0.5732], ["O", "2a", 0.9496, 0, 0.2752]], "relaxed_in": "r²SCAN+U (U = 1 eV on V)", "starting_structure": "a calculated one from the Alexandria database"}, "ground_state": {"method": "r²SCAN+U", "program": "dft", "energy_above_hull_meV_per_atom": 70, "band_gap_eV": 1.22, "band_gap_with_spin_orbit_eV": 1.21, "magnetic_order": "antiferromagnetic"}, "notes_on_the_results": {"notes": ["With 2% less and more volume (steps of 0.02 in ln V), and the shape and atoms relaxed, in the same magnetic order, the pressure changes by +3.52 and −3.18 GPa, which is a bulk modulus of 168 GPa. Each 1% of volume changes a by 0.25%, b by 0.33% and c by 0.27%, and the angles too.", "The r²SCAN+U gap changes by −6 meV when squeezed and by +16 meV when stretched. Those make no single slope. The squeezed side alone gives a dE/d ln V of 0.32 eV and the stretched side 0.82, and neither counts as a result.", "The least direct gap changes by +1 meV when squeezed and by +7 meV when stretched, so its dE/d ln V is 0.13 eV and its dE/dP is −0.8 meV per GPa. The two sides differ, so that slope is rough.", "The integral of the spin density's size, which is 0.26 μB per atom, changes by −0.62% when squeezed and by +0.73% when stretched, so d ln m/d ln V is 0.34.", "A slope of under 1 eV in the volume is within the method's error, so even its sign is unsure.", "The remaining notes are on the crystal's structure and ground state.", "Another structure of this formula, one from Alexandria in space group C2/m, lies 13 meV per atom below the crystal."]}, "run_times": {"this_property": ["r²SCAN+U relaxation in a fixed cell, 9 runs (18 atoms, 200 k-points, spin-polarised): from 67 s (1 step) to 3.7 min (6 steps) on 16 vCPUs (AMD EPYC), summing to 24 min.", "r²SCAN+U single point with band energies, 3 runs (18 atoms, 200 k-points, spin-polarised): from 51 s (bands at 79 k-points) to 64 s (bands at 78 k-points) on 16 vCPUs (AMD EPYC), summing to 2.9 min.", "Together these used 7.0 vCPU-hours."]}}